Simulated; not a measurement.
{"formula": "Ca3YAu4", "space_group": "Im-3m", "property": "relaxed structure and formation energy", "method": {"name": "r²SCAN", "program": "our DFT code", "known_error": "On alloys and other crystals with few anions or none in our tests, it missed measured formation enthalpies by 0.05 eV per atom and volumes by 1.5% on average. Its competing phases and elements may have used any of our builds. Put on one zero, their energies agreed within 0.13 meV per atom in nine of ten, but about one magnetic run in fifty ended in another state."}, "notes": ["A learned potential took the relaxation's first steps, and DFT finished it. No distortion of lower symmetry was looked for, except any that an order of spins or orbitals brings, so the crystal may be unstable against one.", "The values with spin–orbit coupling rest on a further run, with no atom moved. All the others leave it out. In our tests on six compounds, our DFT code and VASP differed by 0.01 eV per atom on average in the coupling's effect on the formation energy.", "The hull is built from a list of measured and predicted phases of these elements, in the same method. Most of those were relaxed by a learned potential and then loosely by DFT, which in a few left the potential's cell as it was.", "In our tests the cohesive energies of 22 transition metals missed by 0.4 eV per atom on average, and a compound carries its elements' errors in proportion.", "The states at the Fermi level are averaged over about 0.1 eV.", "The formation energy is relative to fcc Ca, hcp Y (ferromagnetic in r²SCAN, unlike the real metal; the moments lower that metal by about 40 meV per Y atom) and fcc Au.", "Our list of phases has no other structure of this formula, so none was compared."], "values": {"formation_energy_eV_per_atom": -0.838, "energy_above_hull_meV_per_atom": 41, "cohesive_energy_eV_per_atom": 3.85, "band_gap_eV": 0.0, "states_at_fermi_level_per_eV_per_atom": 0.64, "unenhanced_sommerfeld_coefficient_mJ_per_K2_per_mol_of_atoms": 1.51, "density_g_per_cm3": 8.93, "volume_Å3_per_atom": 23.16, "magnetic_order": "none", "formation_energy_with_spin_orbit_eV_per_atom": -0.851, "band_gap_with_spin_orbit_eV": 0.0, "states_at_fermi_level_with_spin_orbit_per_eV_per_atom": 0.6, "dimensions_of_bonding": 3, "is_polar": false, "nearest_neighbours_Å": {"Ca–Au": 3.11, "Y–Au": 3.11}, "neighbours": {"Ca": "8 Au at 3.11 Å, 4 Ca at 3.59 Å and 2 Y at 3.59 Å", "Y": "8 Au at 3.11 Å and 6 Ca at 3.59 Å", "Au": "6 Ca at 3.11 Å, 2 Y at 3.11 Å and 6 Au at 3.59 Å"}, "lowest_mixture_of_other_formulas": [{"formula": "CaAu", "space_group": "P2_1/m", "share_of_atoms": 0.75, "formation_energy_eV_per_atom": -0.853, "structure_is_by_analogy": true}, {"formula": "YAu", "space_group": "Cmcm", "share_of_atoms": 0.25, "formation_energy_eV_per_atom": -0.957, "structure_is_from": "the Materials Project"}], "energy_above_that_mixture_meV_per_atom": 41}, "structure": {"cell": {"a": 7.183}, "sites": [["Ca", "6b", 0, 0.5, 0.5], ["Y", "2a", 0, 0, 0], ["Au", "8c", 0.25, 0.25, 0.25]], "relaxed_in": "r²SCAN", "before_relaxation": {"source": "a calculated one from the Alexandria database", "space_group": "Im-3m", "cell": {"a": 7.239}, "sites": [["Ca", "6b", 0, 0.5, 0.5], ["Y", "2a", 0, 0, 0], ["Au", "8c", 0.25, 0.25, 0.25]]}}, "notes_on_the_results": {"notes": ["No lower state came from starting with parallel spins."]}, "run_times": {"relaxation_and_ground_state": ["The learned potential PET-MAD, first guess at the structure, which DFT may not use (8 atoms): 16 s on 4 vCPUs (AMD EPYC).", "Our DFT code, r²SCAN single point, 5 runs (8 atoms): from 6 s (6×6×6 k-mesh, light settings) to 10 s (8×8×8 k-mesh) on 4 vCPUs (AMD EPYC), summing to 44 s.", "Our DFT code, r²SCAN relaxation (8 atoms, 6×6×6 k-mesh, 4 steps): 11 s on 4 vCPUs (AMD EPYC).", "Our DFT code, r²SCAN single point with band energies (8 atoms, 7×7×7 k-mesh, bands at 68 k-points): 18 s on 4 vCPUs (AMD EPYC).", "Our DFT code, r²SCAN single point with density of states (8 atoms, 5×5×5 k-mesh, 10×10×10 k-mesh for the density of states): 17 s on 4 vCPUs (AMD EPYC).", "Our DFT code, r²SCAN+SOC single point with density of states (8 atoms, 5×5×5 k-mesh, 10×10×10 k-mesh for the density of states): 14 s on 16 vCPUs (AMD EPYC).", "Together these used 11 vCPU-minutes."]}}